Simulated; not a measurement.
{"formula": "Sm2Bi2Ti3O12", "space_group": "I4/mmm", "property": "dielectric response", "method": {"name": "r²SCAN perturbation theory, at 0 K", "program": "our DFT code", "known_error": "In our tests of r²SCAN on salts of Pb or Bi, without spin–orbit coupling, no electronic permittivity under 10 was compared with a measurement, but no tested crystal had 4f in the core."}, "notes": ["The indices and the reflectance, at normal incidence, hold well below the gap and above the vibrations, and the polarisability is by Clausius and Mossotti's relation. A single permittivity is a mean over directions, and the single index and the reflectance follow from the mean electronic permittivity. The principal indices are listed lowest first, and the birefringence is their spread.", "Tensors have x along a and y in the plane of a and b, and a Born tensor is that of the atom at its site's listed position, with a row for each direction of the field. An element's sites are numbered in the structure's order.", "The listed frequencies are harmonic, at Γ and transverse, with each degenerate set given once, and a negative one is imaginary. Stability away from Γ wasn't calculated.", "The remaining notes are on the crystal's structure and ground state.", "Sm is calculated as trivalent, with its 4f electrons held in the core, so their moment and levels are left out. Its PAW file is pslibrary's, regenerated with an added f projector that was set by agreement with VASP.", "Sm's empty 4f level may really lie below the conduction band, and narrow the gap.", "The gap in r²SCAN is usually too narrow, unless a real 4f level lies inside it.", "The ground state's values with spin–orbit coupling are our DFT code's without it, plus the changes that VASP finds in r²SCAN, since our DFT code can't add it with our PAW files that hold 4f electrons in the core."], "caution": "Some of these results are doubtful; see the notes after them.", "structure": {"cell": {"a": 3.793, "c": 32.663}, "sites": [["Sm", "4e", 0, 0, 0.4343], ["Bi", "4e", 0, 0, 0.289], ["Ti", "2a", 0, 0, 0], ["Ti", "4e", 0, 0, 0.1271], ["O", "4c", 0, 0.5, 0], ["O", "4d", 0, 0.5, 0.25], ["O", "4e", 0, 0, 0.0587], ["O", "4e", 0, 0, 0.1815], ["O", "8g", 0, 0.5, 0.1136]], "relaxed_in": "r²SCAN", "starting_structure": "a calculated one from the Materials Project"}, "values": {"static_permittivity": null, "electronic_permittivity": 5.82, "ionic_permittivity": null, "refractive_index": 2.41, "principal_refractive_indices": [2.362, 2.438, 2.438], "birefringence": 0.077, "reflectance_below_the_gap": 0.171, "electronic_polarisability_Å3_per_formula_unit": 34.6, "static_permittivity_tensor": null, "electronic_permittivity_tensor": [[5.94, 0, 0], [0, 5.94, 0], [0, 0, 5.58]], "born_charges_e": [{"site": "Sm", "mean": 4.21, "tensor": [[4.27, 0, 0], [0, 4.27, 0], [0, 0, 4.08]]}, {"site": "Bi", "mean": 4.7, "tensor": [[5.1, 0, 0], [0, 5.1, 0], [0, 0, 3.9]]}, {"site": "Ti1", "mean": 6.58, "tensor": [[6.84, 0, 0], [0, 6.84, 0], [0, 0, 6.07]]}, {"site": "Ti2", "mean": 5.74, "tensor": [[5.64, 0, 0], [0, 5.64, 0], [0, 0, 5.93]]}, {"site": "O1", "mean": -3.22, "tensor": [[-2.11, 0, 0], [0, -5.54, 0], [0, 0, -1.99]]}, {"site": "O2", "mean": -2.87, "tensor": [[-3.06, 0, 0], [0, -3.06, 0], [0, 0, -2.49]]}, {"site": "O3", "mean": -3.03, "tensor": [[-2.46, 0, 0], [0, -2.46, 0], [0, 0, -4.19]]}, {"site": "O4", "mean": -2.89, "tensor": [[-2.21, 0, 0], [0, -2.21, 0], [0, 0, -4.25]]}, {"site": "O5", "mean": -2.97, "tensor": [[-2.19, 0, 0], [0, -4.69, 0], [0, 0, -2.02]]}], "infrared_active_frequencies_cm-1": [-91, -39, 61, 99, 153, 165, 180, 222, 226, 277, 332, 368, 474, 533, 598, 649, 661, 807], "permittivity_that_each_adds": null, "other_optical_frequencies_cm-1": [24, 46, 105, 130, 153, 169, 213, 227, 260, 293, 310, 312, 423, 497, 511, 600, 710, 839], "highest_polar_longitudinal_frequency_cm-1": 839}, "ground_state": {"method": "r²SCAN", "program": "our DFT code", "energy_above_hull_meV_per_atom": 35, "magnetic_order_without_4f_moments": "none"}, "notes_on_the_results": {"notes": ["The static permittivity is too unsure to count as a result. A vibration at Γ is imaginary, at 91i cm⁻¹, so in r²SCAN the crystal would distort, unless zero-point motion or heat holds it. The ions' response holds only at a minimum. Moving the atoms along the vibration at 91i cm⁻¹ would lower the space group to Imm2 or Fmm2, or further, depending on how its components are combined. From the electrons and the real vibrations alone, the static permittivity would be 39.5 in the plane of a and b and 39.8 along c, with a mean of 39.6. That leaves out a polar vibration that came out imaginary or at zero, so a real crystal's value may be far higher for a field along that vibration's dipole.", "The lowest optical vibration's kinetic energy is 76% O and 22% Sm, and the highest one's 73% O and 27% Ti.", "By site, the lowest vibration's kinetic energy is 64% O1 and 22% Sm.", "The structure's symmetry forbids piezoelectricity."]}, "run_times": {"this_property": ["Our DFT code, r²SCAN DFPT Γ-point phonons, permittivity and Born charges with their ground state (19 atoms, 81 k-points, 400-point k-mesh for the field's response in a reduced basis): 4.2 min on one H100 GPU."]}}